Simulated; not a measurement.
{"material": "amorphous Sn₅₁Ga₃₀Hf₁₉ oxide", "nominal_atomic_percent": {"Ga": 10.53, "Hf": 6.67, "O": 64.91, "Sn": 17.89}, "how_its_cells_were_made": "The learned potential PET-MAD-S 1.6 cooled 6 melts of about 101 atoms (starting temperature 3300 to 3600 K) at 73 to 80 K/ps, with its pressure corrected to DFT's, to 45% of their starting temperature, and then to 300 K in a few ps. VASP, in r²SCAN+rVV10 without spin, then relaxed each glass's atoms and volume at 0 K. Springs kept the hot anions from pairing. So fast a quench leaves more disorder than a real glass has, and the composition may really crystallise or unmix.", "cell": "Number 1 of 6. One cell's values scatter about the glass's.", "atoms_in_the_cell": {"Ga": 10, "Hf": 7, "O": 65, "Sn": 18}, "structure": {"method": "A learned potential's quench, last relaxed in r²SCAN+rVV10 by our DFT code.", "cubic_cell_side_angstrom": 10.739, "positions_angstrom": {"Ga": [[9.97, 0.19, 5.45], [7.24, 10.05, 4.59], [5.04, 0.27, 2.42], [9.37, 4.55, 5.28], [2.71, 0.17, 6.31], [0.72, 2.62, 6.95], [9.24, 7.43, 3.79], [7.88, 7.43, 6.51], [7.12, 2.52, 3.97], [3.31, 6.42, 2.87]], "Hf": [[3.26, 8.07, 8.05], [9.77, 3.2, 9.86], [0.36, 0.11, 8.88], [1.38, 1.21, 3.75], [4.41, 2.72, 6.83], [6.84, 4.93, 8.97], [2.02, 5.44, 6.25]], "O": [[0.22, 4.48, 6.27], [4.11, 1.95, 8.63], [8.3, 2.96, 2.57], [9.22, 7.4, 7.73], [0.08, 7.26, 10.5], [3.47, 1.82, 0.26], [1.49, 7.47, 5.94], [1.18, 10.01, 10.58], [6.3, 0.59, 0.86], [0.27, 1.85, 5.37], [5.45, 9.94, 3.91], [3.24, 4.63, 10.34], [6.89, 6.07, 7.22], [4.0, 4.66, 2.48], [8.93, 1.63, 0.2], [0.66, 1.44, 1.86], [5.34, 4.29, 7.62], [5.87, 3.53, 10.34], [8.21, 0.24, 5.98], [7.66, 0.75, 3.45], [3.27, 8.05, 3.8], [1.81, 1.04, 7.61], [1.95, 3.19, 3.48], [3.68, 4.39, 5.51], [5.47, 2.05, 2.97], [3.06, 7.52, 10.09], [4.78, 9.03, 8.93], [1.66, 10.27, 4.96], [6.73, 8.62, 0.65], [8.57, 6.28, 5.15], [1.93, 5.8, 4.11], [5.86, 3.78, 4.7], [3.21, 0.9, 2.83], [8.3, 3.06, 5.52], [4.17, 6.88, 6.46], [10.25, 0.25, 3.66], [9.37, 9.95, 9.39], [5.63, 6.73, 4.21], [7.75, 8.56, 3.52], [6.68, 8.73, 5.97], [0.1, 7.52, 2.82], [10.09, 8.65, 5.06], [1.52, 9.07, 8.22], [1.44, 9.57, 2.33], [10.47, 10.26, 7.03], [3.32, 1.73, 5.33], [2.07, 6.3, 8.1], [4.08, 9.93, 1.07], [10.46, 4.06, 1.14], [6.01, 1.67, 6.54], [8.43, 4.75, 10.4], [8.05, 3.38, 8.45], [0.87, 1.85, 9.95], [4.71, 7.05, 1.65], [5.7, 6.23, 10.06], [6.61, 5.21, 1.9], [0.72, 4.35, 9.5], [1.96, 6.03, 1.51], [9.19, 9.92, 1.36], [2.32, 3.55, 7.48], [8.61, 6.72, 2.07], [9.99, 1.96, 8.03], [3.8, 9.49, 6.51], [6.95, 0.78, 9.04], [9.91, 4.85, 3.54]], "Sn": [[4.81, 8.32, 0.01], [0.03, 8.31, 7.05], [6.69, 7.28, 2.34], [5.52, 5.42, 5.84], [3.99, 3.11, 3.77], [4.95, 4.96, 0.72], [4.8, 8.42, 5.12], [0.08, 8.71, 1.06], [1.65, 6.06, 10.16], [2.32, 0.31, 1.07], [0.93, 4.72, 2.65], [2.44, 2.98, 9.51], [7.87, 10.38, 10.56], [5.4, 1.59, 10.12], [1.32, 8.48, 4.11], [7.86, 1.79, 7.24], [8.61, 4.75, 1.7], [9.3, 1.15, 2.15]]}}, "density": {"method": "The volume that VASP's r²SCAN+rVV10 gave after the learned potential's quench.", "known_error": "It was 4% from the measured density (root mean square) in 45 oxide glasses and dense films.", "g_per_cm3": 6.87}, "thermal_conductivity": {"method": "Calculated by the harmonic theory of Allen and Feldman, in r²SCAN+rVV10 without spin, by our plane-wave PAW DFT code. That relaxed the cell's atoms again at its volume, to 0.003 eV/Å, and found its force constants by perturbation theory, at 500 eV and Γ. They were interpolated to 4×4×4 wavevectors, with the long-ranged forces of the Born charges. A mode's diffusivity sums its couplings to the others by the heat flux, and we gave that sum's delta function a Gaussian's standard deviation of 1.1 meV, which is four spacings of the lower half of the modes. The modes have Bose–Einstein statistics, and the structure is frozen at every temperature. Anharmonicity, the long free paths of sound waves, any electrons' heat and a film's interfaces are left out.", "known_error": "It usually reads low, and it failed its check on films. For about 55 bulk oxide glasses at room temperature, it gave a median 0.8 of the measured value, and 0.65 to 1.1 for eight in ten. About a quarter of those were measured as diffusivities, which we multiplied by our own heat capacities. For 19 oxide and nitride films the median was 0.8 too, but that range was 0.5 to 1.6, and it predicted the changes between one laboratory's films no better than assuming none. In–Zn and In–Ga–Zn oxides read 0.45 to 0.75, and no oxide of Hf or Zr could be checked. Other temperatures are nearly unchecked, and the cold values can be much lower still, as Si₃N₄'s was at 100 K.", "at_300_k_w_per_m_k": 0.826, "along_x_y_and_z_at_300_k_w_per_m_k": [0.855, 0.804, 0.82], "by_temperature_w_per_m_k": {"100 K": 0.42, "150 K": 0.576, "200 K": 0.688, "250 K": 0.769, "300 K": 0.826, "400 K": 0.897, "500 K": 0.937, "600 K": 0.96}}, "dielectric_response": {"method": "Perturbation theory in r²SCAN+rVV10 by our DFT code, on a shifted 2×2×2 mesh, with the ions' part from the harmonic modes at Γ. One soft mode can dominate that part in a cell.", "known_error": "These weren't themselves checked against measurements. In 356 oxide cells both constants were a median 2% above those of a method in VASP, whose static constant erred by about 25% against measured oxides. That one was 1.6 to 1.8 times too high for five of nine films with much La or Zr, and only 0.4 to 0.6 of the four highest measured constants, those of Nb₂O₅, SrTa₂O₆, LaLuO₃ and a bismuth borate.", "electronic_dielectric_constant": 4.14, "static_dielectric_constant": 14.7, "mean_born_charges_e": {"Ga": 3.11, "Hf": 4.84, "O": -2.14, "Sn": 4.12}}, "run_times": ["r²SCAN+rVV10 relaxation, perturbation theory with a field and Allen–Feldman sums in our DFT code (100 atoms): 547 s on 16 vCPUs (AMD EPYC)."]}